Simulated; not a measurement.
{"formula": "Rb2WSe4", "space_group": "Pnma", "property": "refractive index and optical absorption", "method": {"name": "r²SCAN+rVV10 by independent particles, moved to HSE06's gap, without excitons, local fields, phonons or spin–orbit coupling", "program": "dft", "known_error": "In our tests on 54 crystals with direct gaps over 1.2 eV, it missed the refractive index measured below the gap by 3% on average, while Abbe numbers were about a quarter too high, and absorption near the edge was often only half the measured."}, "notes": ["If p, d or f levels of W form a band edge, spin–orbit coupling mixes them, which can brighten a weak or forbidden transition, though not one that parity forbids, and can shrink the spread between polarisations.", "The onsets share the error of HSE06's gap. In our tests on 150 semiconductors to which it gave 1 to 4 eV, HSE06 missed the measured gap by 0.3 eV on average, and was up to about 1 eV too narrow in ionic ones.", "The remaining notes are on the crystal's structure and ground state.", "The gap in r²SCAN+rVV10 is typically 20 to 30% too narrow, by our tests."], "caution": "Some of these results are doubtful; see the notes after them.", "values": {"refractive_index_at_long_wavelengths": 2.39, "electronic_permittivity": 5.72, "refractive_index_at_589_nm": 2.89, "refractive_index_at_589_nm_by_polarisation": {"along a": 2.73, "along b": 3.01, "along c": 2.91}, "birefringence_at_long_wavelengths": 0.056, "birefringence_at_589_nm": 0.281, "abbe_number": null, "onset_of_direct_absorption_at_1_per_μm_eV": 2.19, "onset_above_band_gap_eV": 0.19, "onset_of_direct_absorption_at_10_per_μm_eV": 2.45, "direct_absorption_at_589_nm_per_μm": 0.21, "efficiency_of_an_ideal_solar_cell_0.5_μm_thick_by_direct_absorption_percent": 17.6}, "structure": {"cell": {"a": 9.983, "b": 7.243, "c": 12.764}, "sites": [["Rb", "4c", 0.0455, 0.25, 0.1593], ["Rb", "4c", 0.3393, 0.25, 0.8883], ["W", "4c", 0.2493, 0.25, 0.5722], ["Se", "4c", 0.2139, 0.25, 0.3929], ["Se", "4c", 0.4775, 0.25, 0.612], ["Se", "8d", 0.1481, 0.5071, 0.644]], "relaxed_in": "r²SCAN+rVV10", "starting_structure": "a calculated one from the Materials Project"}, "ground_state": {"method": "r²SCAN+rVV10", "program": "dft", "energy_above_hull_meV_per_atom": 0, "magnetic_order": "none"}, "notes_on_the_results": {"notes": ["Every transition is moved up by 0.45 eV, which makes the least direct gap 2.00 eV, as in HSE06. That is also its band gap.", "The transition across r²SCAN+rVV10's least direct gap, at Γ, is forbidden or nearly so: its Kane energy 2|p|²/m is under 0.01 eV. The first transition at that point whose mean Kane energy is 1 eV or more lies 0.37 eV higher.", "Some polarisation reaches 1 per μm at 2.12 eV, and at 2.43 eV all of them do, a spread of 0.31 eV. By axis, it is first reached at 2.43 eV along a, 2.12 eV along b and 2.24 eV along c.", "Up to 9 eV, the mean ε₂, smoothed by 0.1 eV, has peaks of 7.0 at 2.7 eV, 7.1 at 4.1 eV, 3.7 at 5.2 eV and 4.4 at 6.9 eV.", "Light of 589 nm lies above the direct gap, so the index there is the real part of a complex one, which we haven't tested and which can change fast with the wavelength. The mean index rises by 0.8234 from 656 to 486 nm, for an Abbe number of 2.3, which doesn't count, since the crystal absorbs at or near those wavelengths.", "Sunlight (AM1.5G) offers 14.6 mA/cm² above the band gap of 2.00 eV, of which a film 500 nm thick on a mirror, with no reflection at its front, absorbs 11.3. With only the radiative loss of a perfect absorber with that gap, a film's efficiency would be 17.6%."]}, "run_times": {"this_property": ["HSE06 single point with band energies (28 atoms, 8 k-points, bands at 4 k-points): 71 s on 32 vCPUs (AMD EPYC).", "r²SCAN+rVV10 single point with independent-particle optics (28 atoms, 24 k-points, 370 bands, k·p interpolation between the k-points): 74 s on 16 vCPUs (AMD EPYC).", "r²SCAN+rVV10 single point with independent-particle optics (28 atoms, 24 k-points, 1 k-point for the optics, 75 empty bands): 33 s on 16 vCPUs (AMD EPYC).", "Together these used 66 vCPU-minutes."]}}